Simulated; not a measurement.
{"formula": "HfTi2Ga", "space_group": "Cmcm", "property": "magnetic moments under pressure", "method": {"name": "r²SCAN, from cells of slightly less and more volume with the shape and atoms relaxed, at 0 K", "program": "dft", "known_error": "In our tests of r²SCAN on three strongly magnetic metals, the net moment's fall with pressure was within 12% of the measured one in two of them, but three times too small in YFe₂, and in 29 crystals whose d ln m/d ln V was 1 or more, another meta-GGA found no magnetic order in half, and typically differed by a factor of two in the rest."}, "notes": ["The values leave out spin–orbit coupling.", "The remaining notes are on the crystal's structure and ground state.", "r²SCAN can give a metal moments that are too large, or that the real one lacks, and can choose the wrong order."], "values": {"log_moment_slope_with_log_volume": 1.76, "hydrostatic_bulk_modulus_GPa": 119}, "structure": {"cell": {"a": 3.894, "b": 19.482, "c": 3.795}, "sites": [["Hf", "4c", 0, 0.1958, 0.25], ["Ti", "4c", 0, 0.5561, 0.25], ["Ti", "4c", 0, 0.9393, 0.25], ["Ga", "4c", 0, 0.3394, 0.25]], "relaxed_in": "r²SCAN", "starting_structure": "a calculated one from the Alexandria database"}, "ground_state": {"method": "r²SCAN", "program": "dft", "energy_above_hull_meV_per_atom": 40, "magnetic_order": "antiferromagnetic"}, "notes_on_the_results": {"notes": ["With 2% less and more volume (steps of 0.02 in ln V), and the shape and atoms relaxed, in the same magnetic order, the pressure changes by +2.47 and −2.29 GPa, which is a bulk modulus of 119 GPa. Each 1% of volume changes a by 0.33%, b by 0.28% and c by 0.39%.", "The integral of the spin density's size, which is 0.38 μB per atom, changes by −3.46% when squeezed and by +3.58% when stretched, so d ln m/d ln V is 1.76."]}, "run_times": {"this_property": ["r²SCAN relaxation in a fixed cell, 8 runs (8 atoms, 640 k-points, spin-polarised): from 47 s (3 steps) to 2.2 min (4 steps) on 16 vCPUs, summing to 12 min."]}}